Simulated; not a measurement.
{"formula": "Mo3Pt", "space_group": "Pm-3n", "property": "phonon spectrum", "method": {"name": "harmonic phonons by finite displacements in r²SCAN", "program": "Our DFT code for the forces and phonopy 4.13 for the interpolation, with our own scripts for the force constants and sums", "known_error": "In our tests of r²SCAN, 11 of 136 crystals with a measured structure had an imaginary mode, and in 7 crystals whose lowest mode was at 20i to 73i cm⁻¹, VASP's lay within 9 cm⁻¹ of it."}, "notes": ["The force constants are from frozen waves at 5 distinct wavevectors, on a superlattice that is at least 14 Å across. The softest waves were calculated again with more k-points.", "The electrons are smeared by 0.15 eV, which weakens any anomaly that comes from the Fermi surface.", "The zone's boundary is listed only where a wave doubles the cell.", "The k-points can move a metal's low modes far: in our tests a denser mesh raised one by half in one metal, and made a large imaginary one real in another.", "The dispersion's lines are in the reciprocal axes of the conventional cell, and run from Γ up to the wave that doubles the primitive cell. A point with * is interpolated, which is least sure for the lowest branches, and can make a real mode imaginary.", "A negative frequency is an imaginary one.", "The values leave out spin–orbit coupling."], "caution": "Some of these results are doubtful; see the notes after them.", "values": {"has_imaginary_modes": null, "highest_frequency_cm-1": 261, "optical_frequencies_at_gamma_cm-1": [89, 89, 89, 137, 137, 137, 137, 137, 137, 162, 162, 162, 182, 182, 182, 197, 197, 197, 210, 232, 232], "frequencies_at_zone_boundary_cm-1": {"X": [-6, -6, 60, 60, 104, 104, 109, 109, 139, 139, 162, 162, 170, 170, 171, 171, 186, 186, 208, 208, 212, 212, 233, 233], "M": [33, 33, 54, 89, 92, 92, 116, 118, 134, 151, 151, 151, 152, 180, 180, 197, 200, 200, 203, 209, 216, 230, 230, 234], "R": [83, 83, 83, 83, 83, 83, 153, 153, 153, 153, 175, 175, 175, 175, 175, 175, 193, 193, 231, 231, 231, 231, 231, 231]}, "dispersion_cm-1": {"(ζ, 0, 0)": {"ζ = 0": [0, 0, 0, 89, 89, 89, 137, 137, 137, 137, 137, 137, 162, 162, 162, 182, 182, 182, 197, 197, 197, 210, 232, 232], "ζ = 1/8*": [23, 23, 46, 85, 85, 90, 132, 132, 139, 142, 143, 143, 160, 160, 161, 181, 181, 181, 196, 201, 201, 216, 231, 241], "ζ = 1/4*": [38, 38, 72, 72, 89, 92, 121, 121, 144, 144, 145, 149, 163, 163, 165, 177, 182, 182, 193, 205, 205, 220, 227, 256], "ζ = 3/8*": [32, 32, 60, 60, 99, 108, 108, 115, 141, 141, 151, 153, 169, 169, 171, 184, 184, 185, 190, 208, 208, 218, 222, 255], "ζ = 1/2": [-6, -6, 60, 60, 104, 104, 109, 109, 139, 139, 162, 162, 170, 170, 171, 171, 186, 186, 208, 208, 212, 212, 233, 233]}, "(ζ, ζ, 0)": {"ζ = 0": [0, 0, 0, 89, 89, 89, 137, 137, 137, 137, 137, 137, 162, 162, 162, 182, 182, 182, 197, 197, 197, 210, 232, 232], "ζ = 1/8*": [32, 39, 60, 82, 83, 89, 126, 133, 143, 145, 145, 149, 151, 158, 165, 172, 179, 188, 196, 202, 203, 221, 236, 244], "ζ = 1/4*": [50, 69, 71, 81, 88, 93, 105, 132, 136, 138, 146, 157, 164, 165, 168, 175, 177, 193, 195, 206, 207, 225, 249, 259], "ζ = 3/8*": [44, 51, 68, 84, 93, 103, 104, 107, 140, 143, 151, 154, 160, 174, 181, 192, 193, 196, 199, 204, 207, 220, 245, 256], "ζ = 1/2": [33, 33, 54, 89, 92, 92, 116, 118, 134, 151, 151, 151, 152, 180, 180, 197, 200, 200, 203, 209, 216, 230, 230, 234]}, "(ζ, ζ, ζ)": {"ζ = 0": [0, 0, 0, 89, 89, 89, 137, 137, 137, 137, 137, 137, 162, 162, 162, 182, 182, 182, 197, 197, 197, 210, 232, 232], "ζ = 1/8*": [45, 45, 69, 80, 84, 84, 128, 128, 143, 149, 150, 150, 152, 156, 156, 176, 176, 190, 196, 204, 204, 228, 243, 243], "ζ = 1/4": [76, 76, 80, 80, 81, 85, 125, 125, 134, 134, 147, 167, 168, 168, 171, 178, 178, 195, 196, 207, 207, 251, 257, 257], "ζ = 3/8*": [68, 75, 75, 88, 88, 94, 138, 138, 139, 139, 164, 173, 176, 176, 184, 184, 192, 193, 208, 208, 208, 250, 253, 253], "ζ = 1/2": [83, 83, 83, 83, 83, 83, 153, 153, 153, 153, 175, 175, 175, 175, 175, 175, 193, 193, 231, 231, 231, 231, 231, 231]}}, "density_of_states": {"bin_width_cm-1": 20, "percent_of_modes": [0, 2, 4, 8, 9, 7, 6, 14, 14, 13, 10, 6, 7, 0], "percent_imaginary": "<0.1"}, "mean_frequency_cm-1": null, "zero_point_energy_meV_per_atom": null, "vibrational_entropy_J_per_K_mol_atoms": null, "isochoric_heat_capacity_J_per_K_mol_atoms": null}, "structure": {"cell": {"a": 4.985}, "sites": [["Mo", "6c", 0.25, 0, 0.5], ["Pt", "2a", 0, 0, 0]], "relaxed_in": "r²SCAN", "starting_structure": "a calculated one from the Materials Project"}, "ground_state": {"method": "r²SCAN", "program": "our DFT code", "energy_above_hull_meV_per_atom": 70, "magnetic_order": "none"}, "notes_on_the_results": {"notes": ["It isn't settled whether any mode is imaginary. The lowest calculated mode is 6i cm⁻¹ at X. That mode's stiffness is within the calculation's noise of zero. It has 52% of its kinetic energy on Mo and 48% on Pt.", "The sums over the modes don't count as values, since they need every mode to be real, which is in doubt. With every imaginary mode taken as a real one of the same size, the sums over the zone give a mean frequency of 154 cm⁻¹, a zero-point energy of 28.6 meV per atom, and at 298 K an entropy of 35.4 and a heat capacity of 23.7 J/(K·mol of atoms).", "The remaining notes are on the crystal's structure and ground state.", "Learned potentials relaxed some other structures of this formula and put them higher, and DFT didn't calculate them, so one may still be lower."]}, "run_times": {"this_property": ["Our DFT code, r²SCAN single point, 2 runs (8 atoms): 9 s (1,024 k-points) and 20 s (3,456 k-points) on 4 vCPUs (AMD EPYC).", "Our DFT code, r²SCAN single point, 12 runs: from 26 s (8 atoms, 1,024 k-points) to 2.8 min (16 atoms, 1,728 k-points) on 16 vCPUs, summing to 16 min.", "phonopy, phonon spectrum and thermal properties from given force constants (8 atoms): 2 s on 4 vCPUs (AMD EPYC).", "phonopy, phonon density of states from given force constants (8 atoms): 2 s on 4 vCPUs (AMD EPYC).", "phonopy, phonon dispersion from given force constants (8 atoms): 1 s on 4 vCPUs (Intel Xeon).", "Together these used 4.4 vCPU-hours."]}}